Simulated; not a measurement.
{"formula": "NaOsO3", "space_group": "Pnma", "property": "effective masses", "method": {"name": "r²SCAN without spin–orbit coupling or phonons, as the bare bands' conductivity masses, averaged over each edge's carriers at 300 K", "program": "The DFT code and BoltzTraP2 26.3.1", "known_error": "We have no test on magnets, whose masses depend strongly on the functional."}, "notes": ["A carrier's mass is the harmonic mean over directions.", "The distance to the next band is the least at one k-point, among the states within 0.1 eV of the edge.", "Spin–orbit coupling on its heavy atoms can change the masses markedly.", "The moments are held in their order, which a real crystal may have lost at 300 K. Another order, even of nearly the same energy, can halve or double a heavy mass.", "Coordinates of k are in the reciprocal axes of the conventional cell.", "The remaining notes are on the crystal's structure and ground state.", "A real form can lie above another if it is made at high pressure or temperature. DFT can also misrank two forms, as r²SCAN puts rutile above anatase, and hcp Co above bcc.", "With spin–orbit coupling a gap in r²SCAN is usually too narrow, so it needn't be nearer the real one than the gap without.", "The magnetic orders were compared without spin–orbit coupling, which is strong on Os, and can change which is lowest.", "r²SCAN can choose the wrong magnetic order, or give one to a crystal that really has none."], "caution": "Some of these results are doubtful; see the notes after them.", "structure": {"cell": {"a": 5.376, "b": 7.562, "c": 5.314}, "sites": [["Na", "4c", 0.0387, 0.25, 0.491], ["Os", "4a", 0, 0, 0], ["O", "4c", 0.4869, 0.25, 0.5813], ["O", "8d", 0.2087, 0.5413, 0.7071]], "relaxed_in": "r²SCAN", "starting_structure": "a calculated one from the Materials Project"}, "values": {"electron_mass_mₑ": 0.54, "electron_masses_by_direction_mₑ": {"along b": 0.52, "along a": 0.53, "along c": 0.55}, "electron_density_of_states_mass_mₑ": 1.7, "effective_density_of_conduction_states_at_300_K_per_cm3": 5.4e+19, "conduction_bottom_at": "near k = (0.26, 0.03, 0.26)", "distance_to_the_next_conduction_band_of_its_spin_eV": 0.0, "hole_mass_mₑ": 2.5, "hole_masses_by_direction_mₑ": {"along b": 2.0, "along c": 2.6, "along a": 3.0}, "hole_density_of_states_mass_mₑ": 6.1, "effective_density_of_valence_states_at_300_K_per_cm3": 3.8e+20, "valence_top_at": "near k = (0.02, 0.13, 0.21)", "distance_to_the_next_valence_band_of_its_spin_eV": 0.0}, "ground_state": {"method": "r²SCAN", "program": "dft", "energy_above_hull_meV_per_atom": 7, "magnetic_order": "antiferromagnetic"}, "notes_on_the_results": {"notes": ["The gap of these bands, 0.59 eV, is well under HSE06's, 1.69, but HSE06 can overstate the gaps of such compounds, so either may be the nearer.", "The real crystal may be a metal, without these band edges.", "The remaining notes are on the crystal's structure and ground state.", "The crystal lies 7 meV per atom above another structure of this formula, one from our own calculations in space group P2_1/m.", "Without a U, the gap in r²SCAN of a compound with moments on an open d shell can be several times too narrow."]}, "run_times": {"this_property": ["r²SCAN single point with band energies, 7 runs (20 atoms, 200 k-points, spin-polarised): from 14 s (bands at 2 k-points) to 39 s (bands at 320 k-points) on 16 vCPUs (AMD EPYC), summing to 3.2 min.", "BoltzTraP2, band interpolation and Boltzmann transport (20 atoms, 18 bands, 638 irreducible k-points): 48 s on 4 vCPUs (AMD EPYC).", "Together these used 55 vCPU-minutes."]}}